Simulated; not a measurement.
{"formula": "Mg5VO6", "space_group": "C2/m", "property": "infrared spectrum", "method": {"name": "r²SCAN+U (U = 1 eV on V), from the harmonic vibrations at Γ and the Born charges, with those charges from Berry phases, and with the electronic permittivity in HSE06", "program": "dft", "known_error": "In our tests of r²SCAN on 200 measured infrared and Raman lines of 41 crystals, half of the frequencies were within 1.6% and nine in ten within 7%, soft ones worst, but no intensity was compared with a measurement; none of those tests was on a magnet."}, "notes": ["In our tests HSE06's electronic permittivity was 5% below the measured one in MnO, and 7 to 25% below PBEsol+U's in four oxides.", "By symmetry, the optical modes are 7Ag + 8Bg, seen in Raman spectra alone; and 7Au + 11Bu, seen in infrared spectra alone.", "Only a few kinds of bond are examined in naming a mode's motion, so it may also stretch others.", "The lines are at their harmonic, transverse frequencies. Stability away from Γ wasn't calculated. Intensities are areas, averaged over directions and for a mole of the formula as it's written. A relative one has the largest as 100, and is null where symmetry forbids the line. Brackets give the direction of the field that is absorbed. Only the main shares of the kinetic energy are given.", "The remaining notes are on the crystal's structure and ground state.", "In our tests on oxides, the gap in r²SCAN with a U missed measured ones by 0.5 eV on average, and was about as often too wide as too narrow.", "r²SCAN+U can choose the wrong magnetic order, or give one to a crystal that really has none."], "caution": "The crystal's structure or ground state is in some doubt; see the notes after the results.", "structure": {"cell": {"a": 5.18, "b": 8.975, "c": 5.178, "beta": 109.46}, "sites": [["Mg", "2a", 0, 0, 0], ["Mg", "4g", 0, 0.3336, 0], ["Mg", "4h", 0, 0.1669, 0.5], ["V", "2d", 0, 0.5, 0.5], ["O", "4i", 0.2454, 0, 0.755], ["O", "8j", 0.2457, 0.1698, 0.2471]], "relaxed_in": "r²SCAN+U (U = 1 eV on V)", "starting_structure": "a calculated one from the Alexandria database"}, "values": {"infrared_active_lines": 18, "strongest_line_cm-1": 408, "its_intensity_km_per_mol": 1654, "total_intensity_km_per_mol": 7059, "highest_polar_longitudinal_frequency_cm-1": 707, "lines": [{"frequency_cm-1": 269, "symmetry": "Bu (⊥ b)", "relative_intensity": 2, "raman_active": false, "kinetic_energy": "Mg 76%, V 23%"}, {"frequency_cm-1": 271, "symmetry": "Au (∥ b)", "relative_intensity": 2, "raman_active": false, "kinetic_energy": "Mg 72%, V 28%"}, {"frequency_cm-1": 274, "symmetry": "Bu (⊥ b)", "relative_intensity": 1, "raman_active": false, "kinetic_energy": "Mg 49%, V 45%"}, {"frequency_cm-1": 290, "symmetry": "Bg", "relative_intensity": null, "raman_active": true, "kinetic_energy": "Mg 98%"}, {"frequency_cm-1": 292, "symmetry": "Bu (⊥ b)", "relative_intensity": 1, "raman_active": false, "kinetic_energy": "Mg 56%, V 42%"}, {"frequency_cm-1": 301, "symmetry": "Bg", "relative_intensity": null, "raman_active": true, "kinetic_energy": "Mg 99%"}, {"frequency_cm-1": 316, "symmetry": "Au (∥ b)", "relative_intensity": 3, "raman_active": false, "kinetic_energy": "Mg 61%, V 31%"}, {"frequency_cm-1": 348, "symmetry": "Bu (⊥ b)", "relative_intensity": 4, "raman_active": false, "kinetic_energy": "Mg 80%"}, {"frequency_cm-1": 349, "symmetry": "Ag", "relative_intensity": null, "raman_active": true, "kinetic_energy": "Mg 95%"}, {"frequency_cm-1": 357, "symmetry": "Bg", "relative_intensity": null, "raman_active": true, "kinetic_energy": "O 94%", "motion": "stretches Mg–O"}, {"frequency_cm-1": 362, "symmetry": "Ag", "relative_intensity": null, "raman_active": true, "kinetic_energy": "O 97%", "motion": "stretches Mg–O"}, {"frequency_cm-1": 372, "symmetry": "Bg", "relative_intensity": null, "raman_active": true, "kinetic_energy": "Mg 93%"}, {"frequency_cm-1": 373, "symmetry": "Bu (⊥ b)", "relative_intensity": 19, "raman_active": false, "kinetic_energy": "O 77%, Mg 22%", "motion": "stretches Mg–O"}, {"frequency_cm-1": 384, "symmetry": "Au (∥ b)", "relative_intensity": 19, "raman_active": false, "kinetic_energy": "Mg 55%, O 38%", "motion": "stretches Mg–O"}, {"frequency_cm-1": 395, "symmetry": "Bu (⊥ b)", "relative_intensity": 70, "raman_active": false, "kinetic_energy": "Mg 58%, O 36%", "motion": "stretches Mg–O"}, {"frequency_cm-1": 399, "symmetry": "Au (∥ b)", "relative_intensity": 40, "raman_active": false, "kinetic_energy": "Mg 55%, O 43%", "motion": "stretches Mg–O"}, {"frequency_cm-1": 408, "symmetry": "Bu (⊥ b)", "relative_intensity": 100, "raman_active": false, "kinetic_energy": "O 63%, Mg 35%", "motion": "stretches Mg–O"}, {"frequency_cm-1": 417, "symmetry": "Bu (⊥ b)", "relative_intensity": 36, "raman_active": false, "kinetic_energy": "O 59%, Mg 31%"}, {"frequency_cm-1": 418, "symmetry": "Ag", "relative_intensity": null, "raman_active": true, "kinetic_energy": "Mg 97%"}, {"frequency_cm-1": 419, "symmetry": "Au (∥ b)", "relative_intensity": 67, "raman_active": false, "kinetic_energy": "O 80%", "motion": "stretches Mg–O"}, {"frequency_cm-1": 421, "symmetry": "Bg", "relative_intensity": null, "raman_active": true, "kinetic_energy": "O 53%, Mg 47%", "motion": "stretches Mg–O"}, {"frequency_cm-1": 435, "symmetry": "Bg", "relative_intensity": null, "raman_active": true, "kinetic_energy": "Mg 54%, O 46%"}, {"frequency_cm-1": 443, "symmetry": "Ag", "relative_intensity": null, "raman_active": true, "kinetic_energy": "O 95%"}, {"frequency_cm-1": 468, "symmetry": "Bu (⊥ b)", "relative_intensity": 32, "raman_active": false, "kinetic_energy": "O 75%, Mg 21%"}, {"frequency_cm-1": 479, "symmetry": "Bg", "relative_intensity": null, "raman_active": true, "kinetic_energy": "O 98%", "motion": "stretches Mg–O"}, {"frequency_cm-1": 497, "symmetry": "Bg", "relative_intensity": null, "raman_active": true, "kinetic_energy": "O 98%"}, {"frequency_cm-1": 500, "symmetry": "Bu (⊥ b)", "relative_intensity": 18, "raman_active": false, "kinetic_energy": "O 70%, Mg 25%"}, {"frequency_cm-1": 507, "symmetry": "Au (∥ b)", "relative_intensity": 6, "raman_active": false, "kinetic_energy": "O 99%"}, {"frequency_cm-1": 514, "symmetry": "Ag", "relative_intensity": null, "raman_active": true, "kinetic_energy": "O 100%", "motion": "stretches Mg–O"}, {"frequency_cm-1": 520, "symmetry": "Ag", "relative_intensity": null, "raman_active": true, "kinetic_energy": "O 100%"}, {"frequency_cm-1": 523, "symmetry": "Bu (⊥ b)", "relative_intensity": 2, "raman_active": false, "kinetic_energy": "Mg 56%, O 34%"}, {"frequency_cm-1": 528, "symmetry": "Au (∥ b)", "relative_intensity": 6, "raman_active": false, "kinetic_energy": "O 96%"}, {"frequency_cm-1": 586, "symmetry": "Ag", "relative_intensity": null, "raman_active": true, "kinetic_energy": "O 100%"}]}, "ground_state": {"method": "r²SCAN+U", "program": "dft", "energy_above_hull_meV_per_atom": 10, "magnetic_order": "antiferromagnetic"}, "notes_on_the_results": {"notes": ["The Born charges, as means over directions and each element's atoms, are 2.05 for Mg, 1.63 for V and −1.98 for O.", "The remaining notes are on the crystal's structure and ground state.", "The lowest calculated mixture of competing phases rests on the fitted energy of V, with which that metal's compounds are usually off by 0.1 eV for each of its atoms, and seldom by over 0.3. Alloys and other metal-rich compounds of V are left out in r²SCAN+U, and one of them might lower the mixture."]}, "run_times": {"this_property": ["r²SCAN+U finite-difference Γ-point phonons with their ground state (24 atoms, 64 k-points, spin-polarised): 22 min on 16 vCPUs (AMD EPYC).", "r²SCAN+U single point with Berry-phase polarisation, 21 runs (24 atoms, 150 k-points, spin-polarised): 86 s to 3.0 min each on 16 vCPUs (AMD EPYC), summing to 48 min.", "HSE06 single point (24 atoms, 24 k-points, spin-polarised): 25 s on 16 vCPUs (AMD EPYC).", "HSE06 DFPT permittivity and Born charges with their ground state (24 atoms, 24 k-points, spin-polarised): 12 min on 32 vCPUs (AMD EPYC).", "Together these used 25 vCPU-hours."]}}